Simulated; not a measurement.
{"formula": "SiC", "space_group": "F-43m", "property": "point defect", "of": {"defect": "Ti on Si's site"}, "method": {"name": "HSE06 supercell at one k-point, with the atoms relaxed from where r²SCAN left them after a search in PBEsol, and corrected for its size, with r²SCAN's changes of energy in a larger supercell of 144 atoms", "program": "VASP 6.6.1, with our DFT code for the band gap and the permittivities, and pydefect 0.10.1 for the correction", "known_error": "This sort of defect wasn't checked systematically, but donors' levels deeper than 0.1 eV were 0.3 eV from measured ones on average, and anion vacancies' 0.5 eV; those tests had no larger supercell and no relaxation in the hybrid."}, "notes": ["Where Ti has a partly filled d or f shell, its levels are less sure, since its starting structures and spins are r²SCAN's, and a hybrid too can misplace such a shell.", "An electron that might trap itself beside it wasn't sought. Only the nearest neighbours are listed, so longer bonds may be left out.", "The remaining notes are on the crystal's structure and ground state.", "The gap in r²SCAN is typically 20 to 30% too narrow, by our tests."], "caution": "The crystal's structure or ground state is in some doubt; see the notes after the results.", "structure": {"cell": {"a": 4.356}, "sites": [["Si", "4a", 0, 0, 0], ["C", "4c", 0.25, 0.25, 0.25]], "relaxed_in": "r²SCAN", "starting_structure": "a measured one from the Crystallography Open Database"}, "values": {"host_band_gap_eV": 2.23, "stable_charges": [0], "transition_levels": []}, "ground_state": {"method": "r²SCAN", "program": "our DFT code", "energy_above_hull_meV_per_atom": 0, "magnetic_order": "none"}, "notes_on_the_results": {"notes": ["Charges from +2 to −2 were calculated, in a supercell of 72 atoms whose images lie 9.7 Å apart. There, at one mean-value k-point, away from Γ, VASP relaxed 13 defect structures with PBEsol, and then, with r²SCAN, the best at each charge that the defect held. A relaxation stops, often at its first step in the second functional, once it is predicted to gain under 4 meV more in the first or 8 meV in the second, and that gain is counted. One that runs out of steps may have up to 50 meV left. The size correction (after Kumagai and Oba) uses a static permittivity of 9.8.", "VASP then relaxed the perfect cell and three of the defect's structures in HSE06, on the same lattice. The perfect cell's atoms hardly moved. The valence-band top is the perfect cell's highest level, moved by r²SCAN's step from its k-point to the true top, and the gap of 2.2 eV is HSE06's by our DFT code.", "With r²SCAN, VASP also relaxed the states that are stable or nearly so in a larger supercell, of 144 atoms whose images lie 12.7 Å apart, and corrected them likewise. That changed their energies by +0.01 eV at 0. HSE06 wasn't run in that cell, and its energies at those charges are given the same changes.", "The defect is neutral at every Fermi level, with no level found in the gap. No positive state was found to be stable in the gap. No negative state was found to be stable in the gap.", "Counting from the valence-band top, the study from r²SCAN's energies, in the same gap, has no level in the gap.", "At a charge of 0, it has 4 C at 2.00 Å, where Si had 4 C at 1.89 Å.", "The defect's own relaxation in HSE06 gained 0.00 eV at 0, 0.00 eV at −1 and 0.00 eV at −2.", "The remaining notes are on the crystal's structure and ground state.", "One structure of this formula that might lie lower, SiC (space group R3m, with 98 atoms in its primitive cell), went uncalculated, so the energy above the hull may be too low."]}, "run_times": {"this_property": ["Our DFT code, r²SCAN single point (2 atoms, 432 k-points): 3 s on 4 vCPUs (AMD EPYC).", "Our DFT code, HSE06 single point with band energies (2 atoms, 432 k-points, bands at 1 k-point): 4 s on 16 vCPUs (AMD EPYC).", "Our DFT code, r²SCAN single point with band energies (2 atoms, 10×10×10 k-mesh, bands at 4 k-points): 3 s on 4 vCPUs (AMD EPYC).", "Our DFT code, r²SCAN DFPT Γ-point phonons, permittivity and Born charges with their ground state (2 atoms, 432 k-points, 432-point k-mesh for the density and further k-points of its own for the field's response): 5 s on 4 vCPUs (AMD EPYC).", "pydefect, finite-size charge corrections, 16 runs: 2 to 3 s each on 4 vCPUs, summing to 33 s.", "Its runs, timed or not, include those on the perfect crystal, and the semilocal search for the defect's structures."]}}